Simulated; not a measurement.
{"formula": "Sr2Pd3AuGa4", "space_group": "P-4m2", "property": "optical response and colour of a metal", "method": {"name": "r²SCAN", "program": "dft", "known_error": "In our tests on 21 metals, its reflectance near 633 nm missed the measured one by 4 percentage points in the median, but by 19 to 28 in copper, TiN and AuAl₂, and in an earlier test by 38 in VN."}, "notes": ["The spectrum is that of independent particles, without local fields or spin–orbit coupling. The free electrons' damping isn't calculated, but taken as 0.1 eV. The transitions between bands are smeared by 0.1 eV, and their lifetimes, which would smooth peaks and dips, are left out.", "A reflectance is a flat surface's at normal incidence, and the colour is that of its mirror reflection in daylight. They and ε are means over polarisations. The film is free-standing and has that mean ε, and the sunlight is AM1.5G. The sphere is far smaller than the wavelength, and a value for a range is a mean over photon energy.", "The lowest plasmon is taken as the first energy at which ε₁ rises through zero with an ε₂ under 2, or under 5 if that zero is sharp. The strongest peak of energy loss can lie far higher. Over 8 eV ε₁ often grazes zero, so the plasmon can be many eV wide, and another zero could have counted. Its energy hasn't been tested against measurement."], "structure": {"cell": {"a": 4.49, "c": 10.077}, "sites": [["Sr", "2g", 0, 0.5, 0.2484], ["Pd", "1a", 0, 0, 0], ["Pd", "2g", 0, 0.5, 0.6234], ["Au", "1b", 0.5, 0.5, 0], ["Ga", "1c", 0.5, 0.5, 0.5], ["Ga", "1d", 0, 0, 0.5], ["Ga", "2g", 0, 0.5, 0.8741]], "relaxed_in": "r²SCAN", "starting_structure": "a calculated one from the Alexandria database"}, "values": {"unscreened_plasma_energy_of_free_electrons_eV": 4.83, "least_unscreened_plasma_energy_over_polarisations_eV": 3.78, "polarisation_of_plasmon_and_onset": "across c", "lowest_plasmon_eV": 11.79, "interband_onset_eV": null, "reflectance_percent": {"450 nm": 64, "550 nm": 72, "633 nm": 73, "650 nm": 75}, "permittivity_at_633_nm": {"ε1": -14, "ε2": 11}, "interband_ε2": {"0.5 eV": 95, "0.75 eV": 60, "1 eV": 38, "1.25 eV": 25, "1.5 eV": 21, "2 eV": 11, "3 eV": 4.2, "5 eV": 4.4}, "plasmonic_quality_−ε1/ε2_at_633_nm": 1.2, "colour_CIELAB": {"L*": 88, "a*": -2, "b*": 6, "C*": 7}, "sunlight_absorbed_by_an_opaque_piece_percent": 27, "daylight_through_a_10_nm_film_percent": 37, "width_of_hyperbolic_range_eV": 0.0, "absorption_of_a_small_sphere_in_water_um2_per_um3": {"400 to 700 nm": 34, "700 to 1350 nm": 3.7}, "mean_interband_ε2_from_800_to_2500_nm": 44}, "ground_state": {"method": "r²SCAN", "program": "dft", "energy_above_hull_meV_per_atom": 32, "magnetic_order": "none"}, "notes_on_the_results": {"notes": ["The free electrons' plasma energy is 4.83 eV (5.3 across c and 3.8 along c). The plasmon is given for light polarised across c, where the crystal conducts best. That polarisation's ε₁ first rises through zero at 4.45 eV, but with an ε₂ of 4.2 that is too damped to count as a plasmon. With such a loss a zero counts only if its width is under a fifth of its energy, and this one's width is more than that energy. The lowest zero that is sharp, or has little loss, is the plasmon at 11.79 eV.", "For light polarised across c, the ε₂ of the transitions between bands is already over 1 at 0.3 eV, the lowest energy that is looked at, so no onset is given. A clear window, in which it stays under 1 just above the plasmon, is looked for only where the plasmon lies under 5 eV.", "At 633 nm, depending on the polarisation, it reflects 72% across c and 76% along c, a contrast of 4 points.", "Between 0.5 and 5 eV, a small sphere of it in water absorbs with its most prominent peak at 2.91 eV, where its cross-section for each volume is 75 μm² per μm³ and ε is −2.9 + 3.2i for the polarisation that absorbs most. The sphere's plasmon needs ε₁ near −3.5 and a small ε₂.", "From 7.60 eV to 8 eV, the highest that is looked at, ε₁ is negative for one polarisation and positive for another, and that is the widest of several such stretches. But to count as hyperbolic it has to be larger in size than ε₂ in both, and no such range is 0.05 eV wide. Within that stretch it comes nearest at 7.99 eV, where ε is −0.49 + 3.4i across c and 0.17 + 3.1i along c."]}, "run_times": {"this_property": ["r²SCAN single point with independent-particle optics (10 atoms, 294 k-points, 147-point k-mesh for the optics, 161 bands, k·p interpolation between the k-points): 2.3 min on 4 vCPUs (AMD EPYC)."]}}